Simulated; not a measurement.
{"formula": "Ti8RhPd3", "space_group": "P4/mmm", "property": "electric field gradients and quadrupole couplings", "method": {"name": "r²SCAN", "program": "our DFT code", "known_error": "In our tests on 74 crystals, 83 quadrupole couplings of various elements lay typically 10% from the measured ones, and within 25% four times in five, though small ones can be far off."}, "notes": ["The gradients are for atoms at rest. Vzz is the tensor's principal value of largest size. A coupling is the size of eQVzz/h, for the isotope's tabulated quadrupole moment Q (Stone, IAEA, INDC(NDS)-0833, 2021). A site's number counts its element's sites in the structure's order."], "caution": "Some of these results are doubtful; see the notes after them.", "structure": {"cell": {"a": 3.084, "c": 19.877}, "sites": [["Ti", "2g", 0, 0, 0.1656], ["Ti", "2g", 0, 0, 0.3308], ["Ti", "2h", 0.5, 0.5, 0.0791], ["Ti", "2h", 0.5, 0.5, 0.4174], ["Rh", "1a", 0, 0, 0], ["Pd", "1b", 0, 0, 0.5], ["Pd", "2h", 0.5, 0.5, 0.2481]], "relaxed_in": "r²SCAN", "starting_structure": "a guess, made by putting other elements into another crystal's structure, and relaxing or resizing it with learned potentials"}, "values": {"sites": {"Ti1": {"Vzz_1e21_V_per_m2": 2.05, "asymmetry": 0.0, "Vzz_axis": "along c", "isotope": "49Ti", "quadrupole_coupling_size_MHz": 12.3, "highest_NQR_line_MHz": 2.63}, "Ti2": {"Vzz_1e21_V_per_m2": 1.75, "asymmetry": 0.0, "Vzz_axis": "along c", "isotope": "49Ti", "quadrupole_coupling_size_MHz": 10.5, "highest_NQR_line_MHz": 2.25}, "Ti3": {"Vzz_1e21_V_per_m2": 0.98, "asymmetry": 0.0, "Vzz_axis": "along c", "isotope": "49Ti", "quadrupole_coupling_size_MHz": 5.86, "highest_NQR_line_MHz": 1.26}, "Ti4": {"Vzz_1e21_V_per_m2": 1.94, "asymmetry": 0.0, "Vzz_axis": "along c", "isotope": "49Ti", "quadrupole_coupling_size_MHz": 11.6, "highest_NQR_line_MHz": 2.49}, "Rh": {"Vzz_1e21_V_per_m2": -3.32, "asymmetry": 0.0}, "Pd1": {"Vzz_1e21_V_per_m2": -6.95, "asymmetry": 0.0, "isotope": "105Pd", "quadrupole_coupling_size_MHz": 111, "highest_NQR_line_MHz": 33.3}, "Pd2": {"Vzz_1e21_V_per_m2": -6.63, "asymmetry": 0.0, "isotope": "105Pd", "quadrupole_coupling_size_MHz": 106, "highest_NQR_line_MHz": 31.7}}}, "ground_state": {"method": "r²SCAN", "program": "our DFT code", "energy_above_hull_meV_per_atom": 4, "magnetic_order": "none"}, "notes_on_the_results": {"notes": ["The gradient at Pd1 and Pd2 is what is left of large parts that cancel. In our repeats of gradients over 0.3 × 10²¹ V/m² that passed our other checks, our DFT code's and VASP's sizes differed by over a quarter at 3 of 36 sites of Pd and 12 of 55 of Pt.", "At Rh, Pd1 and Pd2, a coarser mesh of k-points may change the gradient by up to a quarter, or by 0.04 × 10²¹ V/m² where it is small."]}, "run_times": {"this_property": ["Our DFT code, r²SCAN single point with electric field gradients (12 atoms, 968 k-points): 18 s on 16 vCPUs (AMD EPYC).", "Our DFT code, r²SCAN single point with electric field gradients (12 atoms, 512 k-points): 39 s on 4 vCPUs (Intel Xeon).", "Together these used 7.4 vCPU-minutes."]}}